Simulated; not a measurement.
{"formula": "Cr2S3", "space_group": "R-3c", "property": "magnetic ground state among collinear orders", "method": {"name": "r²SCAN", "program": "dft", "known_error": "On insulators without a U in our tests, it told rightly whether a magnet has a net moment or is an antiferromagnet in 124 of 135, missed measured ordered moments by 0.4 μB on average, and gave an order to 9 of 22 that really have none. Its competing phases and elements may have used any of our builds. Put on one zero, their energies agreed within 0.13 meV per atom in nine of ten, but about one magnetic run in fifty ended in another state."}, "notes": ["The moments are spins alone, and a site's is that within a sphere whose radius is about 0.4 of its atom's shortest bond."], "caution": "Some of these results are doubtful; see the notes after them.", "values": {"magnetic_order": "ferromagnetic", "kind_of_order_is_decided_in_this_method": true, "net_moment_μB_per_formula_unit": 6.0, "magnetisation_T": 0.82, "site_moments_μB": {"Cr": 2.79, "S": -0.09}, "list_of_orders": [{"order": "parallel spins", "energy_meV_per_magnetic_atom": 0}, {"order": "spins opposed in none of the Cr–Cr pairs at 3.13 Å, 1/3 at 3.51 Å and 1/3 at 4.42 Å", "energy_meV_per_magnetic_atom": 29}, {"order": "spins opposed in all of the Cr–Cr pairs at 3.13 Å, half at 3.51 Å and half at 4.42 Å", "energy_meV_per_magnetic_atom": 35}, {"order": "spins opposed in all of the Cr–Cr pairs at 3.13 Å, 2/3 at 3.51 Å and 1/3 at 4.42 Å", "energy_meV_per_magnetic_atom": 35}]}, "measured": ["Measured on Cr2S3 (β, R-3): ordered moment 1.82 μB (for Cr, 4.2 K, Cr III site)."], "structure": {"cell": {"a": 6.036, "c": 16.265}, "sites": [["Cr", "12c", 0, 0, 0.1536], ["S", "18e", 0.3065, 0, 0.25]], "relaxed_in": "r²SCAN", "starting_structure": "a guess, made by putting other elements into a known structure and scaling its cell"}, "ground_state": {"method": "r²SCAN", "program": "dft", "energy_above_hull_meV_per_atom": 7}, "notes_on_the_results": {"notes": ["By their coarse meshes of k-points, the list's energies can be several meV off.", "The crystal lies 7 meV per atom above another structure of this formula, a measured one (COD 9007441) in space group R-3.", "This is the lowest state found from 11 collinear starts. The list's distances and energies, per Cr, are from rougher runs with fewer k-points, on the structure relaxed from parallel spins. With the two compared states relaxed and with the full k-points, the best other state lies 24 meV per Cr higher. The list leaves out further states, from +40 up.", "Without a U, the gap in r²SCAN of a compound with moments on an open d shell can be several times too narrow."]}}